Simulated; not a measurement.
{"formula": "W(BO3)2", "space_group": "C2/m", "property": "refractive index and optical absorption", "method": {"name": "r²SCAN+rVV10 by independent particles, moved to HSE06's gap, without excitons, local fields, phonons or spin–orbit coupling", "program": "dft", "known_error": "In our tests on 54 crystals with direct gaps over 1.2 eV, it missed the refractive index measured below the gap by 3% on average, while Abbe numbers were about a quarter too high, and absorption near the edge was often only half the measured."}, "notes": ["Local fields would lower the index and the absorption most for light polarised perpendicular to its layers. In our tests on four layered semiconductors, that index less the one within the layers was 0.2 to 0.6 too high, so a large birefringence may be half the real one, and a small one many times too small or of the wrong sign. If p, d or f levels of W form a band edge, spin–orbit coupling mixes them, which can brighten a weak or forbidden transition, though not one that parity forbids, and can shrink the spread between polarisations.", "The onsets share the error of HSE06's gap. In our tests on 25 oxides of early transition metals to which it gave 2 to 4 eV, HSE06 missed the measured gap, mostly an edge of absorption, by 0.4 eV on average, and was usually too wide.", "The remaining notes are on the crystal's structure and ground state.", "The gap in r²SCAN+rVV10 is typically 20 to 30% too narrow, by our tests."], "values": {"refractive_index_at_long_wavelengths": 2.0, "electronic_permittivity": 4.01, "refractive_index_at_589_nm": 2.08, "refractive_index_at_589_nm_by_polarisation": {"perpendicular to the ab plane": 1.9, "along a": 2.16, "along b": 2.16}, "birefringence_at_long_wavelengths": 0.224, "birefringence_at_589_nm": 0.256, "abbe_number": 18, "onset_of_direct_absorption_at_1_per_μm_eV": 4.07, "onset_above_band_gap_eV": 1.1, "onset_of_direct_absorption_at_10_per_μm_eV": 4.46, "direct_absorption_at_589_nm_per_μm": 0, "efficiency_of_an_ideal_solar_cell_0.5_μm_thick_by_direct_absorption_percent": 0.2}, "structure": {"cell": {"a": 8.718, "b": 5.022, "c": 4.888, "beta": 97.69}, "sites": [["W", "2a", 0, 0, 0], ["B", "4i", 0.3392, 0, 0.2285], ["O", "4i", 0.185, 0, 0.2549], ["O", "8j", 0.0847, 0.2653, 0.7897]], "relaxed_in": "r²SCAN+rVV10", "starting_structure": "a calculated one from the Alexandria database"}, "ground_state": {"method": "r²SCAN+rVV10", "program": "dft", "energy_above_hull_meV_per_atom": 127, "magnetic_order": "none"}, "notes_on_the_results": {"notes": ["Every transition is moved up by 1.04 eV, which makes the least direct gap 2.97 eV, as in HSE06. That is also its band gap.", "The transition across r²SCAN+rVV10's least direct gap, at Γ, is forbidden or nearly so: its Kane energy 2|p|²/m is under 0.01 eV. The first transition at that point whose mean Kane energy is 1 eV or more lies 1.62 eV higher.", "Direct absorption that is under 1 per μm, but can still matter in a thick piece, begins at the least direct gap of 2.97 eV.", "Some polarisation reaches 1 per μm at 4.04 eV, and at 4.14 eV all of them do, a spread of 0.10 eV.", "Up to 10 eV, the mean ε₂, smoothed, has a peak of 8.4 at 5.7 eV.", "Sunlight (AM1.5G) offers 2.0 mA/cm² above the band gap of 2.97 eV, of which a film 500 nm thick on a mirror, with no reflection at its front, absorbs 0.1. With only the radiative loss of a perfect absorber with that gap, a film's efficiency would be 0.2%."]}, "run_times": {"this_property": ["HSE06 single point with band energies (9 atoms, 90 k-points, bands at 1 k-point): 15 s on 16 vCPUs (AMD EPYC).", "r²SCAN+rVV10 single point with independent-particle optics, 2 runs (9 atoms, 180 k-points): 14 s (1 k-point for the optics, 18 empty bands) and 4.3 min (30 empty bands) on 4 vCPUs (AMD EPYC).", "Together these used 22 vCPU-minutes."]}}